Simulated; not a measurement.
{"formula": "SrLa2YCo", "space_group": "P4/mmm", "property": "optical response and colour of a metal", "method": {"name": "r²SCAN", "program": "dft", "known_error": "In our tests on 21 metals, its reflectance near 633 nm missed the measured one by 4 percentage points in the median, but by 19 to 28 in copper, TiN and AuAl₂, and in an earlier test by 38 in VN."}, "notes": ["The spectrum is that of independent particles, without local fields or spin–orbit coupling. The free electrons' damping isn't calculated, but taken as 0.1 eV. The transitions between bands are smeared by 0.1 eV, and their lifetimes, which would smooth peaks and dips, are left out.", "A reflectance is a flat surface's at normal incidence, and the colour is that of its mirror reflection in daylight. They and ε are means over polarisations. The film is free-standing and has that mean ε, and the sunlight is AM1.5G. The sphere is far smaller than the wavelength, and a value for a range is a mean over photon energy. The dip is the lowest clear local minimum from 390 to 750 nm, and its place is only rough.", "r²SCAN misplaces the f levels of La, so the transitions from or to them are unreliable.", "The lowest plasmon is taken as the first energy at which ε₁ rises through zero with an ε₂ under 2, or under 5 if that zero is sharp. The strongest peak of energy loss can lie far higher. Over 8 eV ε₁ often grazes zero, so the plasmon can be many eV wide, and another zero could have counted. Its energy hasn't been tested against measurement.", "The remaining notes are on the crystal's structure and ground state.", "r²SCAN puts the magnetic metals Cr, Fe and Co too low in energy beside many of their compounds, so one that has been made can seem unstable, most of all where that element is among its competing phases."], "values": {"unscreened_plasma_energy_of_free_electrons_eV": 2.81, "least_unscreened_plasma_energy_over_polarisations_eV": 2.7, "polarisation_of_plasmon_and_onset": "none, as they are those of the mean ε", "lowest_plasmon_eV": 9.97, "interband_onset_eV": null, "reflectance_percent": {"450 nm": 57, "550 nm": 56, "633 nm": 49, "650 nm": 49}, "permittivity_at_633_nm": {"ε1": 1.3, "ε2": 16}, "dip_in_reflectance": {"wavelength_nm": 630, "reflectance_percent": 49}, "interband_ε2": {"0.5 eV": 62, "0.75 eV": 42, "1 eV": 34, "1.25 eV": 25, "1.5 eV": 18, "2 eV": 17, "3 eV": 11, "5 eV": 3.1}, "colour_CIELAB": {"L*": 79, "a*": -5, "b*": -2, "C*": 5}, "sunlight_absorbed_by_an_opaque_piece_percent": 41, "daylight_through_a_10_nm_film_percent": 23, "width_of_hyperbolic_range_eV": 0.0, "absorption_of_a_small_sphere_in_water_um2_per_um3": {"400 to 700 nm": 18, "700 to 1350 nm": 6.8}, "mean_interband_ε2_from_800_to_2500_nm": 34}, "structure": {"cell": {"a": 5.471, "c": 5.735}, "sites": [["Sr", "1a", 0, 0, 0], ["La", "2e", 0, 0.5, 0.5], ["Y", "1c", 0.5, 0.5, 0], ["Co", "1d", 0.5, 0.5, 0.5]], "relaxed_in": "r²SCAN", "starting_structure": "a calculated one from the Alexandria database"}, "ground_state": {"method": "r²SCAN", "program": "dft", "energy_above_hull_meV_per_atom": 101, "magnetic_order": "none"}, "notes_on_the_results": {"notes": ["The free electrons' plasma energy is 2.81 eV (2.9 across c and 2.7 along c). The mean ε₁ first rises through zero at 1.88 eV, but with an ε₂ of 16 that is too damped to count as a plasmon. The lowest zero that is sharp, or has little loss, is the plasmon at 9.97 eV.", "The mean ε₂ of the transitions between bands is already over 1 at 0.3 eV, the lowest energy that is looked at, so no onset is given. A clear window, in which it stays under 1 just above the plasmon, is looked for only where the plasmon lies under 5 eV.", "At 633 nm, depending on the polarisation, it reflects 51% across c and 45% along c, a contrast of 6 points.", "Between 0.5 and 5 eV, a small sphere of it in water absorbs with its most prominent peak at 4.62 eV, where its cross-section for each volume is 142 μm² per μm³ and ε is −2.1 + 2.2i for the polarisation that absorbs most. The sphere's plasmon needs ε₁ near −3.5 and a small ε₂.", "From 5.63 eV to 6.55 eV, ε₁ is negative for one polarisation and positive for another, and that is the widest of several such stretches. But to count as hyperbolic it has to be larger in size than ε₂ in both, and no such range is 0.05 eV wide. Within that stretch it comes nearest at 6.04 eV, where ε is −1.3 + 3.0i across c and 0.64 + 2.9i along c."]}, "run_times": {"this_property": ["r²SCAN single point with independent-particle optics (5 atoms, 320 k-points, 80-point k-mesh for the optics, 117 bands, k·p interpolation between the k-points): 72 s on 4 vCPUs (Intel Xeon)."]}}